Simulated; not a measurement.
{"formula": "Sc2ZrAl3", "space_group": "Imma", "property": "electric field gradients and quadrupole couplings", "method": {"name": "r²SCAN", "program": "dft", "known_error": "In our tests on 74 crystals, none a known magnet or with a U, 83 quadrupole couplings lay typically 10% from the measured ones, but small ones can be far off, and in four salts with nearly degenerate d orbitals Fe's Mössbauer splittings were mostly 1.6 to 3 times too large."}, "notes": ["The gradients are for atoms at rest. Vzz is the tensor's principal value of largest size. A coupling is the size of eQVzz/h, for the isotope's tabulated quadrupole moment Q (Stone, IAEA, INDC(NDS)-0833, 2021). A site's number counts its element's sites in the structure's order.", "The gradients are those of the magnetic state, whose order, uneven filling of the orbitals or slight distortion can give a site a gradient or an asymmetry that the structure's symmetry forbids. Where it makes a site's atoms differ, the largest is given. An NQR line leaves out the hyperfine field of that order, which would split it."], "caution": "Some of these results are doubtful; see the notes after them.", "values": {"sites": {"Sc1": {"Vzz_1e21_V_per_m2": -0.07, "asymmetry": 0.06, "isotope": "45Sc", "quadrupole_coupling_size_MHz": 0.387, "highest_NQR_line_MHz": 0.083}, "Sc2": {"Vzz_1e21_V_per_m2": 0.53, "asymmetry": 0.99, "isotope": "45Sc", "quadrupole_coupling_size_MHz": 2.84, "highest_NQR_line_MHz": 0.544}, "Zr": {"Vzz_1e21_V_per_m2": 2.15, "asymmetry": 0.7, "isotope": "91Zr", "quadrupole_coupling_size_MHz": 9.16, "highest_NQR_line_MHz": 2.55}, "Al1": {"Vzz_1e21_V_per_m2": -2.67, "asymmetry": 0.15, "Vzz_axis": "at 38° to its shortest bond (to Zr)", "isotope": "27Al", "quadrupole_coupling_size_MHz": 9.47, "highest_NQR_line_MHz": 2.83}, "Al2": {"Vzz_1e21_V_per_m2": -2.46, "asymmetry": 0.09, "Vzz_axis": "along b", "isotope": "27Al", "quadrupole_coupling_size_MHz": 8.73, "highest_NQR_line_MHz": 2.61}}}, "structure": {"cell": {"a": 4.289, "b": 8.373, "c": 12.882}, "sites": [["Sc", "4e", 0, 0.25, 0.1662], ["Sc", "4e", 0, 0.25, 0.4991], ["Zr", "4e", 0, 0.25, 0.8348], ["Al", "4a", 0, 0, 0], ["Al", "8h", 0, 0.0023, 0.6676]], "relaxed_in": "r²SCAN", "starting_structure": "a calculated one from the Alexandria database"}, "ground_state": {"method": "r²SCAN", "program": "dft", "energy_above_hull_meV_per_atom": 32, "magnetic_order": "ferromagnetic", "kind_of_order_is_decided_in_this_method": false}, "notes_on_the_results": {"notes": ["By Löwdin's projections, Al1's p orbital along the axis of Vzz holds 0.98 electrons, and the two across it 0.76 each on average; Al2's p orbital along the axis of Vzz holds 0.97 electrons, and the two across it 0.75 each on average. These counts move charge from anions to cations, so they compare only between sites with like neighbours, and to about 0.03 electron. In our tests such counts followed large changes of a gradient, but not always those of about 10%.", "At Sc1, Sc2 and Zr, a coarser mesh of k-points may change the gradient by up to a quarter, or by 0.04 × 10²¹ V/m² where it is small.", "Where the asymmetry is near 1, Vzz's sign and axis say little.", "The remaining notes are on the crystal's structure and ground state.", "The magnetic order is undecided, since the lowest states are too close to rank with confidence. DFT often gives a metal weak moments that the real one lacks, so this one's may not be real."]}, "run_times": {"this_property": ["r²SCAN single point with electric field gradients, 2 runs (12 atoms, spin-polarised): 23 s (400 k-points) and 44 s (864 k-points) on 16 vCPUs (AMD EPYC).", "r²SCAN single point (12 atoms, 400 k-points, spin-polarised): 29 s on 16 vCPUs (AMD EPYC).", "Together these used 26 vCPU-minutes."]}}